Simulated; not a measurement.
{"formula": "FeSb2S4", "space_group": "Pnma", "property": "sound speeds, the Debye temperature, and rough estimates of the thermal conductivity", "method": {"name": "Christoffel's equation for sound, starting from the crystal as relaxed in r²SCAN+D3", "program": "dft", "run_in": "r²SCAN+D3", "by_quantity": ["Debye temperature, longitudinal speed of sound, transverse speed of sound: r²SCAN+D3, from the elastic constants"], "in_general": "The elastic constants, from strained cells in the ground state's own method, give the speeds and the Debye temperature. Cahill's model gives the conductivity of a glass, and Slack's formula a rough one for the crystal, with no scattering calculated and the anharmonicity guessed from Poisson's ratio. In our test on 51 measured crystals, with r²SCAN's elastic constants, Slack's was typically off by a factor of 2.6, either way. The ground state's own program gives the stresses. Our own scripts fit the elastic constants to them, and apply the published formulas."}, "caution": "Some of these results are doubtful; see the notes after them.", "structure": {"cell": {"a": 11.431, "b": 3.74, "c": 14.073}, "sites": [["Fe", "4c", 0.1829, 0.25, 0.167], ["Sb", "4c", 0.038, 0.25, 0.6138], ["Sb", "4c", 0.3582, 0.25, 0.4354], ["S", "4c", 0.0761, 0.25, 0.3112], ["S", "4c", 0.1988, 0.25, 0.7274], ["S", "4c", 0.2721, 0.25, 0.0075], ["S", "4c", 0.4512, 0.25, 0.5961]], "relaxed_in": "r²SCAN+D3", "starting_structure": "a measured one from the Crystallography Open Database"}, "values": {"longitudinal_sound_speed_of_a_polycrystal_in_km/s": 3.98, "shear_sound_speed_of_a_polycrystal_in_km/s": 2.32, "Debye_mean_of_the_sound_speeds_in_km/s": 2.53, "highest_sound_speed_in_any_direction_in_km/s": 4.8, "lowest_sound_speed_in_any_direction_in_km/s": 1.88, "acoustic_impedance_of_a_polycrystal_in_MRayl": 18.8, "Debye_temperature_from_the_elastic_constants_in_K": 271, "least_lattice_thermal_conductivity_at_300_K_by_Cahill's_model_in_W/(m_K)": 0.59, "lattice_thermal_conductivity_at_300_K_by_Slack's_formula_in_W/(m_K)": 1.8}, "notes_on_the_results": {"notes": ["Sound, from the elastic constants by the DFT code's r²SCAN+D3: in a polycrystal 3.98 km/s lengthwise and 2.32 in shear, from a bulk modulus of 40.9 GPa, a shear modulus of 25.4 GPa and a density of 4.72 g/cm³. Its acoustic impedance is 18.8 MRayl.", "The three waves' speeds in km/s are 3.63, 2.89 and 2.14 along a; 4.79, 2.89 and 2.41 along b; 3.27, 2.41 and 2.14 along c. Over all directions they range from 1.88 to 4.80.", "Debye temperature: 271 K, from a mean speed of 2.53 km/s, which is over the single crystal's directions and weights the slowest waves most.", "Cahill's model gives 0.59 W/(m K) at 300 K for the conductivity that its lattice would have as a glass, which is roughly the least that it could have.", "Slack's formula gives 1.8 W/(m K) at 300 K, for 28 atoms in the primitive cell and a Grüneisen parameter of 1.46, which is only guessed from Poisson's ratio, 0.24. No scattering of phonons was calculated."], "on_the_method": {"caveats": ["D3's coefficients change steeply with this crystal's size, which may have given it a false cell, energy, modulus or magnetic order."]}}, "run_times": {"this_calculation": ["r²SCAN+D3 relaxation in a fixed cell for the elastic constants, 9 runs (56 atoms, 54 k-points, spin-polarised): from 71 s (1 step) to 11 min (6 steps) on 16 vCPUs, summing to 49 min.", "r²SCAN+D3 single point for the elastic constants (56 atoms, 54 k-points, spin-polarised): 50 s on 16 vCPUs (AMD EPYC).", "Together these used 13 vCPU-hours."]}}